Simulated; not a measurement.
{"formula": "Zr2PtGa3", "space_group": "Fmmm", "property": "magnetic ground state among collinear orders", "method": {"name": "r²SCAN", "program": "dft", "known_error": "On metals with no moment on V to Ni or in an f shell in our tests, it told rightly whether a magnet has a net moment or is an antiferromagnet in 4 of 7, gave moments to 7 of 18 that have no magnetic order, and made weak magnets' moments several times too large. Its competing phases and elements may have used any of our builds. Put on one zero, their energies agreed within 0.13 meV per atom in nine of ten, but about one magnetic run in fifty ended in another state."}, "notes": ["The moments are spins alone, and a site's is that within a sphere whose radius is about 0.4 of its atom's shortest bond.", "A label such as Zr1 counts that element's sites, in the structure's order.", "The values with spin–orbit coupling rest on a further run, with no atom moved and the spins started along c. All the others leave it out.", "The polarisation is averaged over about 0.1 eV."], "caution": "Some of these results are doubtful; see the notes after them.", "structure": {"cell": {"a": 6.468, "b": 8.582, "c": 15.118}, "sites": [["Zr", "8f", 0.25, 0.25, 0.25], ["Zr", "8g", 0.2474, 0, 0], ["Pt", "8i", 0, 0, 0.17], ["Ga", "8i", 0, 0, 0.3346], ["Ga", "16m", 0, 0.2472, 0.083]], "relaxed_in": "r²SCAN", "starting_structure": "a calculated one from the Alexandria database"}, "values": {"magnetic_order": "ferromagnetic", "kind_of_order_is_decided_in_this_method": false, "net_moment_μB_per_formula_unit": 0.19, "magnetisation_T": 0.021, "site_moments_μB": {"Zr1": 0.11, "Pt": 0.04}, "spin_polarisation_at_fermi_level_percent": 11, "with_spin_orbit": {"net_spin_moment_μB_per_formula_unit": 0.15}, "without_it_on_the_same_k_points": {"net_spin_moment_μB_per_formula_unit": 0.18}, "list_of_orders": [{"order": "parallel spins", "energy_meV_per_magnetic_atom": 0}, {"order": "no moments", "energy_meV_per_magnetic_atom": 3.3}]}, "ground_state": {"method": "r²SCAN", "program": "dft", "energy_above_hull_meV_per_atom": 87}, "notes_on_the_results": {"notes": ["By their coarse meshes of k-points, the list's energies can be several meV off.", "The magnetic order is undecided, since the lowest states are too close to rank with confidence. The values are for one of them. DFT often gives a metal weak moments that the real one lacks, so this one's may not be real.", "No state is clearly lower than this one, of those found from seven collinear starts. The list's distances and energies, per magnetic atom, are from rougher runs with fewer k-points, on the structure relaxed from parallel spins. With the full k-points, and relaxed only where that promised a gain, the best other state lies 2.1 meV per magnetic atom higher. One rougher run, whose opposed spins are slight within the atomic spheres, ended 2.6 meV per magnetic atom above parallel spins, and isn't counted among the other states. The atoms that count as magnetic here are half of the Zr."]}}